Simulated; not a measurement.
{"formula": "Na2NiPd2O6", "space_group": "C2/m", "property": "refractive index and optical absorption", "method": {"name": "r²SCAN+U by independent particles, moved to HSE06's gap, without excitons, local fields, phonons or spin–orbit coupling", "program": "dft", "known_error": "We have no test on magnets, and in our tests on 54 other crystals with direct gaps over 1.2 eV, it missed the refractive index measured below the gap by 3% on average."}, "notes": ["In a magnet one shift for all transitions is crude, and those within an ion's own shell, which colour many such crystals, are missing.", "The onsets share the error of HSE06's gap. In our tests on 44 magnetic insulators of 3d metals, HSE06 missed the measured gap, mostly an edge of absorption, by 0.7 eV on average, and was usually too wide.", "The remaining notes are on the crystal's structure and ground state.", "In our tests on oxides of divalent Mn or Ni, the gap in r²SCAN with a U was mostly too narrow, by up to 1.8 eV.", "r²SCAN+U can choose the wrong magnetic order, or give one to a crystal that really has none."], "structure": {"cell": {"a": 5.215, "b": 9.115, "c": 5.631, "beta": 107.54}, "sites": [["Na", "4g", 0, 0.1628, 0], ["Ni", "2c", 0, 0, 0.5], ["Pd", "4h", 0, 0.3346, 0.5], ["O", "4i", 0.2726, 0, 0.306], ["O", "8j", 0.2327, 0.1735, 0.6951]], "relaxed_in": "r²SCAN+U (U = 2.4 eV on Ni)", "starting_structure": "a calculated one from the Alexandria database"}, "values": {"refractive_index_at_long_wavelengths": 2.38, "electronic_permittivity": 5.67, "refractive_index_at_589_nm": 2.56, "refractive_index_at_589_nm_by_polarisation": {"perpendicular to the ab plane": 2.25, "along b": 2.69, "along a": 2.71}, "birefringence_at_long_wavelengths": 0.375, "birefringence_at_589_nm": 0.462, "abbe_number": null, "onset_of_direct_absorption_at_1_per_μm_eV": 2.77, "onset_above_band_gap_eV": 0.07, "onset_of_direct_absorption_at_10_per_μm_eV": 3.42, "direct_absorption_at_589_nm_per_μm": 0, "efficiency_of_an_ideal_solar_cell_0.5_μm_thick_by_direct_absorption_percent": 7.2}, "ground_state": {"method": "r²SCAN+U", "program": "dft", "energy_above_hull_meV_per_atom": 0, "magnetic_order": "antiferromagnetic"}, "notes_on_the_results": {"notes": ["Every transition is moved up by 1.17 eV, which makes the least direct gap 2.75 eV, as in HSE06. The band gap in HSE06 is 2.71 eV, and without phonons nothing is absorbed between the two.", "The transition across r²SCAN+U's least direct gap is weak: its Kane energy 2|p|²/m is 0.06 eV, as a mean over polarisations. The first transition at that point whose mean Kane energy is 1 eV or more lies 2.64 eV higher.", "Some polarisation reaches 1 per μm at 2.75 eV, and at 2.88 eV all of them do, a spread of 0.13 eV. The first polarisation lies at 35° from a and the last along b, 87° apart.", "Up to 10 eV, the mean ε₂, smoothed by 0.1 eV, has peaks of 11 at 4.9 eV, 7.5 at 6.1 eV, 4.3 at 7.5 eV and 2.3 at 8.7 eV.", "The mean index rises by 0.1759 from 656 to 486 nm, for an Abbe number of 8.9, which doesn't count, since the crystal absorbs at or near those wavelengths.", "Sunlight (AM1.5G) offers 3.9 mA/cm² above the band gap of 2.71 eV, of which a film 500 nm thick on a mirror, with no reflection at its front, absorbs 3.3. With only the radiative loss of a perfect absorber with that gap, a film's efficiency would be 7.2%."]}, "run_times": {"this_property": ["HSE06 single point with band energies (22 atoms, 32 k-points, bands at 5 k-points, spin-polarised): 76 s on 16 vCPUs (Intel Xeon).", "r²SCAN+U single point with independent-particle optics (22 atoms, 144 k-points, 72-point k-mesh for the optics, 197 bands, k·p interpolation between the k-points, spin-polarised): 2.7 min on 16 vCPUs (Intel Xeon).", "r²SCAN+U single point with independent-particle optics (22 atoms, 144 k-points, 1 k-point for the optics, 61 empty bands, spin-polarised): 87 s on 16 vCPUs (Intel Xeon).", "Together these used 86 vCPU-minutes."]}}